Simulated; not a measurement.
{"formula": "CsLaCuO3", "space_group": "C2/m", "property": "orbital make-up of the electronic states", "method": {"name": "r²SCAN+U (U = 3 eV on Cu), with Löwdin's projections of the states", "program": "our DFT code", "known_error": "In our tests on eleven compounds of Cr to Ni, VASP's U, which acts on other orbitals than our DFT code's, gave the d states 1 to 9 points more of the valence edge, in one made the lowest empty state another band's, and moved the d states' centre up by up to 0.4 eV and the anion's p down by up to 0.6 in the five where those were compared, while another choice of orbitals often changes a share by 10 to 60% of itself."}, "notes": ["Our DFT code projects the states on free atoms' orbitals, made orthogonal by Löwdin's method, and our own script averages over energy, so counts and shares are approximate.", "A shell's centre is the mean energy of the middle 80% of its filled states, over all its element's atoms, and its marks are the means around their 10% and 90% points. Its count includes its share of the bonds, so a formally empty shell has one too.", "What a shell has below the lowest energy that is counted, as in the 2s bands of N, O and F, is left out, so its count can be short.", "Energies are from the valence-band top, and states are counted down to −12 eV, or −17 for Cs 5p. A shell may have gaps between its marks, so its centre is a mean and needn't be a level. Weight in a distant band can pull a mark far out, and the centre too.", "The U lowers the filled states of the shell that it acts on and raises the empty ones, so these figures depend on its size.", "The shares of the highest filled and the lowest empty state are means over any states that are degenerate with them. Those within 0.3 eV can differ, since a flatter band nearby can outweigh that state.", "The rest of the states lies in shells that aren't named, such as most elements' outer s, or in no orbital, as between the atoms. Most metals' empty p shells aren't projected on, so their neighbours' counts and shares take in part of that weight.", "The empty d shell of Cs isn't projected on, so the other atoms' shares take in part of that weight.", "The d shell of La is wide enough to take in part of the neighbours' states, so its weight in the filled states can be too high.", "The f shell of La is empty in the free atom, so its count is mixed in from other states, and its weight in the filled states depends much on the projection.", "These states are calculated without spin–orbit coupling, which would split Cs 5p.", "The remaining notes are on the crystal's structure and ground state.", "In our tests on ten oxides and oxychlorides of divalent Cu, the gap in r²SCAN with a U missed measured ones by 0.4 eV on average, and was from 1.0 too narrow to 0.4 too wide.", "r²SCAN+U can choose the wrong magnetic order, or give one to a crystal that really has none."], "caution": "The crystal's structure or ground state is in some doubt; see the notes after the results.", "values": {"filled_shells": {"Cs 5p": {"electrons_per_atom": 5.9, "centre_eV": -8.25, "lower_mark_eV": -9.0, "upper_mark_eV": -7.4}, "La 5d": {"electrons_per_atom": 1.2, "centre_eV": -2.62, "lower_mark_eV": -5.1, "upper_mark_eV": -1.2}, "La 4f": {"electrons_per_atom": 0.2, "centre_eV": -1.6, "lower_mark_eV": -3.8, "upper_mark_eV": -0.8}, "Cu 3d": {"electrons_per_atom": 9.3, "centre_eV": -3.85, "lower_mark_eV": -5.1, "upper_mark_eV": -1.7}, "O 2p": {"electrons_per_atom": 5.0, "centre_eV": -2.05, "lower_mark_eV": -4.5, "upper_mark_eV": -0.8}}, "shares_within_0.3_eV_of_the_valence_band_top_percent": {"O 2p": 69, "Cu 3d": 22, "La 5d": 2, "La 4f": 1, "the rest": 6}, "shares_within_0.3_eV_of_the_conduction_band_bottom_percent": {"Cu 3d": 50, "O 2p": 39, "La 5d": 2, "La 4f": 1, "the rest": 7}, "shares_of_the_highest_filled_state_percent": {"O 2p": 72, "Cu 3d": 21, "La 5d": 1, "La 4f": 1, "the rest": 5}, "shares_of_the_lowest_empty_state_percent": {"Cu 3d": 54, "O 2p": 36, "La 5d": 3, "La 4f": 1, "the rest": 6}}, "structure": {"cell": {"a": 13.425, "b": 3.978, "c": 8.085, "beta": 104.41}, "sites": [["Cs", "4i", 0.1414, 0, 0.0635], ["La", "4i", 0.1493, 0, 0.576], ["Cu", "4i", 0.4891, 0, 0.6945], ["O", "4i", 0.0103, 0, 0.3172], ["O", "4i", 0.3376, 0, 0.6208], ["O", "4i", 0.3625, 0, 0.2481]], "relaxed_in": "r²SCAN+U (U = 3 eV on Cu)", "starting_structure": "a calculated one from the Alexandria database"}, "ground_state": {"method": "r²SCAN+U", "program": "our DFT code", "energy_above_hull_meV_per_atom": 10, "magnetic_order": "antiferromagnetic"}, "notes_on_the_results": {"notes": ["The highest energy at which Cs 5p holds most of the states is −7.57 eV, and the next band begins 1.50 eV above that.", "The remaining notes are on the crystal's structure and ground state.", "The electrons with a U may settle in several states, and this is the lowest that a search found in this cell."]}, "run_times": {"this_property": ["Our DFT code, r²SCAN+U single point with density of states (24 atoms, 4×4×4 k-mesh, 567-point k-mesh for the density of states, spin-polarised): 5.7 min on 16 vCPUs (Intel Xeon)."]}}